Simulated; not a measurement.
{"formula": "K2CdO2", "space_group": "Pbcn", "property": "point defect", "of": {"defect": "interstitial O"}, "method": {"name": "HSE06 supercell at one k-point, with the atoms held where r²SCAN left them after a search in PBEsol, and corrected for its size", "program": "VASP 6.6.1, with our DFT code for the band gap and the permittivities, and pydefect 0.10.1 for the correction"}, "notes": ["Charges from +2 to −2 were calculated, in a supercell of 80 atoms whose images lie 12.3 Å apart. There, at one mean-value k-point, away from Γ, VASP relaxed 15 defect structures with PBEsol, and then, with r²SCAN, the best at each charge that the defect held. A relaxation stops, often at its first step in the second functional, once it is predicted to gain under 4 meV more in the first or 8 meV in the second, and that gain is counted. One that runs out of steps may have up to 50 meV left. The size correction (after Kumagai and Oba) uses a static permittivity of 8.4 to 11.5 by axis.", "Only its likeliest places were calculated, so a lower one may have been missed. Only the nearest neighbours are listed, so longer bonds may be left out.", "The remaining notes are on the crystal's structure and ground state.", "The gap of an oxide of Zn, Cd, In or tetravalent Sn in r²SCAN is often half the real one."], "caution": "Some of these results are doubtful; see the notes after them.", "values": {"host_band_gap_eV": 2.73, "stable_charges": [0, -2], "further_charges_may_be_stable": true, "transition_levels": [{"charges": "0/-2", "above_valence_band_eV": 2.59, "below_conduction_band_eV": 0.14}]}, "structure": {"cell": {"a": 9.974, "b": 6.173, "c": 6.196}, "sites": [["K", "8d", 0.1554, 0.102, 0.1087], ["Cd", "4c", 0, 0.5388, 0.25], ["O", "8d", 0.0992, 0.3003, 0.4794]], "relaxed_in": "r²SCAN", "starting_structure": "a measured one from the Crystallography Open Database"}, "ground_state": {"method": "r²SCAN", "program": "our DFT code", "energy_above_hull_meV_per_atom": 0, "magnetic_order": "none"}, "notes_on_the_results": {"notes": ["VASP then ran HSE06 on three of the defect's structures and on the perfect cell, with the atoms held. Those are the states that were stable in r²SCAN or might become so, and the hybrid hasn't tested any other charge. The valence-band top is the perfect cell's highest level, moved by r²SCAN's step from its k-point to the true top, and the gap of 2.7 eV is HSE06's by our DFT code.", "As the Fermi level rises through the gap, the defect's charge goes from 0 to −2. (0/−2) lies 2.59 eV above the valence-band top and 0.14 eV below the conduction-band bottom. It takes more than one electron at once, but there the charge −1 lies 0.08 eV higher, so near that a negative U isn't shown. No positive state was found to be stable in the gap.", "Counting from the valence-band top, the study from r²SCAN's energies, in the same gap, has (0/−1) at 2.32 eV; (−1/−2) at 2.49 eV.", "At a charge of −2, it has 2 Cd at 2.12 to 2.40 Å and 4 K at 2.44 to 2.69 Å, and one O atom has moved 1.5 Å away from it. At a charge of 0, it has 1 O at 1.51 Å.", "At a charge of 0, HSE06 leaves a force of 0.9 eV/Å, net of any in the perfect cell, on an atom, so that state might gain up to some tenths of an eV by relaxing.", "That near the conduction-band bottom, and at so high a charge, (0/−2) may not lie in the gap at all, given the error of the correction for the cell's size.", "HSE06 often makes so wide a gap too narrow, by a few tenths of an eV or, in the widest, by over 2 eV, so levels may lie further from one edge or both than is given, and one just inside the true gap may be missed.", "The remaining notes are on the crystal's structure and ground state.", "Learned potentials relaxed some other structures of this formula and put them higher, and DFT didn't calculate them, so one may still be lower."], "on_the_method": {"known_error": "This sort of defect wasn't checked systematically, but donors' levels deeper than 0.1 eV were 0.3 eV from measured ones on average, and anion vacancies' 0.5 eV."}}, "run_times": {"this_property": ["Our DFT code, r²SCAN single point (20 atoms, 24 k-points): 21 s on 4 vCPUs (Intel Xeon).", "Our DFT code, HSE06 single point (20 atoms, 24 k-points): 69 s on 16 vCPUs (AMD EPYC).", "Our DFT code, r²SCAN single point with band energies (20 atoms, 75 k-points, bands at 4 k-points): 37 s on 4 vCPUs (Intel Xeon).", "Our DFT code, r²SCAN DFPT Γ-point phonons, permittivity and Born charges with their ground state (20 atoms, 36 k-points, further k-points of its own for the field's response): 97 s on 16 vCPUs (AMD EPYC).", "pydefect, finite-size charge corrections, 14 runs: 2 to 3 s each on 4 vCPUs (AMD EPYC), summing to 30 s.", "Its runs, timed or not, include those on the perfect crystal, and the semilocal search for the defect's structures."]}}